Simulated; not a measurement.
{"formula": "BaMn2O3", "space_group": "Immm", "property": "magnetic ground state among collinear orders", "method": {"name": "r²SCAN+U (U = 1.7 eV on Mn)", "program": "dft", "known_error": "On oxides and halides with a U in our tests, it told rightly whether a magnet has a net moment or is an antiferromagnet in 158 of 184, missed measured ordered moments by 0.3 μB on average, and gave an order to 10 of 11 that really have none. Its competing phases and elements may have used one too. Put on one zero, their energies agreed within 0.13 meV per atom in nine of ten, but about one magnetic run in fifty ended in another state."}, "notes": ["The moments are spins alone, and a site's is that within a sphere whose radius is about 0.4 of its atom's shortest bond.", "In our tests on oxides of divalent Mn or Ni, the gap in r²SCAN with a U was mostly too narrow, by up to 1.8 eV."], "caution": "Some of these results are doubtful; see the notes after them.", "values": {"magnetic_order": "antiferromagnetic", "kind_of_order_is_decided_in_this_method": true, "net_moment_μB_per_formula_unit": 0.0, "site_moments_μB": {"Mn": [4.03, -4.03]}, "list_of_orders": [{"order": "the ground state's order (spins opposed in half of the Mn–Mn pairs at 3.14 Å, all at 3.60 Å, all at 4.15 Å and all at 4.36 Å)", "energy_meV_per_magnetic_atom": -73}, {"order": "spins opposed in half of the Mn–Mn pairs at 3.14 Å, all at 3.60 Å, all at 4.15 Å and none at 4.36 Å", "energy_meV_per_magnetic_atom": -60}, {"order": "spins opposed in half of the Mn–Mn pairs at 3.14 Å, all at 3.60 Å, none at 4.15 Å and all at 4.36 Å", "energy_meV_per_magnetic_atom": -58}, {"order": "spins opposed in half of the Mn–Mn pairs at 3.14 Å, all at 3.60 Å, none at 4.15 Å and none at 4.36 Å", "energy_meV_per_magnetic_atom": -42}, {"order": "parallel spins", "energy_meV_per_magnetic_atom": 0}]}, "structure": {"cell": {"a": 3.546, "b": 4.381, "c": 10.973}, "sites": [["Ba", "2a", 0, 0, 0], ["Mn", "4i", 0, 0, 0.312], ["O", "2c", 0.5, 0.5, 0], ["O", "4j", 0.5, 0, 0.2043]], "relaxed_in": "r²SCAN+U (U = 1.7 eV on Mn)", "starting_structure": "a measured one from the Crystallography Open Database"}, "measured": ["The measured magnetic order is antiferromagnetic, at 3 K, by neutron diffraction, on a powder (Valldor et al., arXiv:1010.1183, 2010).", "The measured ordered moment of its Mn atoms is about 4.7 μB, at 3 K, by neutron diffraction, on a powder (Valldor et al., arXiv:1010.1183, 2010).", "A real order can be non-collinear, or repeat over a longer distance than any of the few arrangements that are calculated.", "An ordered moment that is measured by neutrons includes the orbital part, and in an antiferromagnet is lowered by zero-point fluctuations of the spins, while a calculated one is the spin within a sphere."], "ground_state": {"method": "r²SCAN+U", "program": "dft", "energy_above_hull_meV_per_atom": 0}, "notes_on_the_results": {"notes": ["By their coarse meshes of k-points, the list's energies can be several meV off.", "Spins are opposed in half of the Mn–Mn pairs at 3.13 Å and in all at 3.55 Å. The pairs that O bridges at over 140° are Mn–O–Mn at 4.13 Å (180°) and 4.38 Å (171°), all opposed.", "This is the lowest state found from ten collinear starts. The list's distances and energies, per Mn, are from rougher runs with fewer k-points, on the structure relaxed from parallel spins. With the two compared states relaxed and with the full k-points, this state lies 79 meV per Mn below parallel spins. The list leaves out further states, from −41 up.", "In its magnetic order, a distortion strains the crystal by up to 0.4%, which is averaged out in the structure that is given."]}}